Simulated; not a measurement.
{"material": "amorphous SiO₂/largely crystalline HfO₂ with an oxide layer of Eu", "family": "dipole layers between amorphous silica and largely crystalline hafnia", "design": {"dopant": "Eu", "codopant": null, "share": 50}, "added_cations_1e14_per_cm2": {"Eu": 7.26}, "method": "Learned potentials made this structure. NEP89 quenched the two films, and PET-MAD relaxed them, and then, with every mass set to 25 u, melted the middle of the stack at 5000 K, held it at 3200 K for 4.5 ps, cooled it to 1400 K in 9 ps and then to 100 K, and relaxed it. r²SCAN in VASP at 420 eV (PAW, Γ point, dipole correction) then relaxed it for up to 12 steps, towards 0.12 eV/Å. Atoms tagged 0 stayed where the potentials put them, and those tagged 2 moved as one body. A threshold shift is the vacuum step of a blank, which is the same stack with a layer of HfO₂, less this stack's. The learned potential is poor for open 4f shells, so it melted Y in place of Eu, and only the DFT relaxation tells the two apart. There Eu is trivalent, with its 4f electrons held in the core, so their levels are left out of the gap. Our DFT code has no PAW file of Eu, Gd or Yb with 4f in the core, so VASP calculated these cells. The undoped ones are our DFT code's.", "check_against_measurements": "This method missed its check: for six elements, differences between mean shifts were 0.32 V off, where 0.25 was allowed and predicting no change gives 0.44. That supports a large change's direction, and not its size. The other quantities are unchecked. No measured shift was compared for Eu.", "limits": "There is no silicon channel, gate metal or fixed charge, and the layer was put at the interface by hand. The potentials have no explicit long-range electrostatics. PET-MAD's energies favour large dipoles more than r²SCAN's do, so it probably exaggerates differences between layers. The slab's free faces can set its gap. The melt's height is fixed by an assumed volume for each oxide, which the added thickness mostly repeats.", "note": "This is one small glass. Its step scatters from glass to glass by 0.6 to 1.2 V, depending on the layer, so only the mean of many is a prediction. A state's shares are of its weight inside VASP's PAW spheres, and another division would give other shares.", "zero_of_the_shifts": "The blank only adds HfO₂ to HfO₂, which should shift nothing, yet its vacuum step lies 0.26 ± 0.05 V from that of the stack with no layer, for an unknown cause. So the zero of these shifts is unsure by about that much, and those from the blank were mostly more negative than the measured ones.", "threshold_shift_of_all_cells_V": {"mean": -0.406, "standard_error": 0.071, "cells": 128, "mean_from_the_stack_with_no_layer": -0.141}, "r2SCAN": {"vacuum_step_hafnia_less_silica_eV": 0.252, "slab_gap_eV": 3.868, "highest_filled_state_shares": {"O": 0.94, "Si": 0.0, "Hf": 0.06, "Eu": 0.0}, "lowest_empty_state_shares": {"O": 0.5, "Si": 0.41, "Hf": 0.01, "Eu": 0.08}, "threshold_shift_V": -2.081, "largest_force_left_eV_per_angstrom": 0.081, "dopants": {"Eu": {"effective_coordination_number": 5.51, "oxygen_bond_angstrom": 2.302, "share_of_its_oxygens_on_Si": 0.44, "share_of_its_oxygens_on_Hf": 0.69}}, "Si_O_Si_bridges": 40, "oxygens_on_one_Si": 15, "O_O_bonds": 0}, "structure_from_the_learned_potentials": {"cell_angstrom": [10.5, 10.5, 29.0], "elements": "O O Si O O Si O O O O Si Si O Si O O Si Si Si O Si O O O Si Si O O O O Si Si O O O O Si O O O O O Si O Si Si O Si O O O O Si O O O O O O O O Si O Si Si Si O O Si O O O O O Hf O O O O O O Hf Hf Hf Hf O Hf Hf O O O O O O O Hf O Hf O O O O O O Hf O Hf Hf O O Hf O Hf O O O O O Hf Hf Hf O O Hf O O O Hf O O O Hf Hf O O Hf O O O O Hf Hf O O O Eu Eu O Eu O O Eu O O Eu O Eu O Eu O O Eu O O", "tags": "10011100110111100111001010010100011010000001010000110001011001111111010121122121211112211111222221211221122211222122111111112222111221221211222211111111111111111111", "positions_angstrom": [[1.631, 4.371, 9.351], [4.109, 6.675, 7.244], [1.584, 4.051, 7.767], [0.256, 0.114, 11.784], [8.878, 6.406, 13.383], [1.774, 3.911, 10.909], [2.352, 7.379, 5.49], [8.678, 5.124, 7.384], [4.718, 2.454, 12.72], [8.817, 3.29, 12.155], [1.629, 8.667, 6.211], [9.815, 7.407, 14.227], [2.384, 9.328, 12.806], [1.74, 9.278, 9.243], [6.844, 9.544, 12.117], [1.655, 8.47, 7.837], [7.398, 9.168, 8.3], [2.714, 9.705, 14.39], [0.502, 1.123, 10.475], [8.478, 3.985, 18.112], [3.836, 0.393, 6.068], [2.869, 3.189, 7.299], [1.419, 0.087, 14.92], [0.127, 3.354, 7.602], [6.68, 4.807, 15.362], [7.943, 5.652, 6.02], [7.91, 9.407, 5.2], [0.912, 0.186, 9.215], [6.96, 10.434, 7.38], [1.182, 8.451, 10.549], [5.672, 6.67, 7.663], [6.789, 10.482, 5.759], [5.194, 10.15, 5.518], [3.235, 9.723, 9.652], [2.978, 8.319, 15.214], [5.534, 3.272, 6.425], [1.008, 9.126, 12.014], [0.074, 8.82, 5.723], [6.182, 8.06, 8.359], [6.534, 6.389, 6.332], [7.602, 4.289, 5.147], [2.514, 9.981, 5.816], [3.943, 3.288, 6.069], [5.642, 10.365, 9.782], [9.007, 8.393, 5.926], [6.948, 10.371, 10.735], [3.984, 0.674, 7.674], [2.973, 6.073, 6.238], [8.116, 2.613, 7.05], [3.692, 1.853, 5.315], [1.514, 2.266, 10.931], [3.362, 4.087, 11.28], [9.042, 3.619, 7.898], [3.614, 4.779, 5.415], [7.008, 1.477, 5.114], [7.253, 5.963, 10.776], [8.846, 6.849, 5.373], [0.865, 4.646, 11.962], [9.646, 1.838, 9.978], [8.65, 8.45, 7.524], [5.913, 5.393, 8.631], [4.228, 0.45, 9.274], [8.155, 3.719, 9.46], [8.467, 2.571, 10.821], [4.529, 2.932, 11.224], [6.732, 4.793, 9.878], [10.461, 8.457, 13.051], [5.87, 3.668, 10.61], [7.038, 2.917, 5.884], [7.984, 9.573, 9.752], [1.665, 5.462, 6.989], [4.073, 1.83, 10.088], [0.466, 6.024, 23.879], [6.514, 2.322, 19.65], [10.487, 4.085, 19.022], [8.106, 7.765, 21.87], [5.385, 0.77, 22.066], [6.258, 5.943, 16.548], [8.15, 2.513, 23.825], [0.143, 3.108, 17.254], [0.46, 2.524, 23.884], [5.862, 9.93, 14.02], [5.302, 6.039, 18.374], [4.847, 7.183, 15.264], [1.344, 1.9, 16.054], [0.458, 9.526, 23.886], [6.858, 4.264, 23.452], [8.373, 7.704, 19.656], [5.915, 8.901, 15.78], [9.03, 8.535, 15.077], [0.371, 6.445, 14.965], [4.046, 0.124, 14.366], [8.106, 4.262, 21.867], [8.15, 9.51, 23.831], [5.385, 4.269, 22.062], [1.608, 7.775, 23.457], [0.135, 0.772, 22.068], [2.637, 0.963, 19.596], [2.856, 7.781, 21.87], [4.278, 9.63, 20.313], [3.984, 2.473, 20.303], [8.106, 0.761, 21.872], [5.385, 7.773, 22.064], [1.558, 0.762, 17.881], [8.732, 2.504, 16.596], [0.133, 7.774, 22.07], [4.27, 2.52, 22.351], [6.856, 7.765, 23.455], [7.144, 1.408, 17.156], [6.903, 6.022, 19.549], [1.606, 0.774, 23.46], [8.155, 6.009, 23.825], [9.521, 2.519, 22.354], [3.274, 2.338, 16.195], [5.709, 2.518, 23.879], [2.901, 9.526, 23.83], [4.431, 0.69, 18.456], [1.658, 5.297, 18.657], [3.054, 4.223, 19.765], [0.168, 9.684, 18.416], [7.595, 3.931, 19.889], [1.536, 2.843, 19.657], [9.529, 9.298, 20.178], [5.875, 0.353, 19.797], [2.857, 4.272, 21.866], [2.906, 6.024, 23.82], [2.904, 2.528, 23.828], [9.523, 6.018, 22.353], [1.328, 8.186, 17.91], [1.593, 9.802, 19.947], [9.485, 5.9, 20.098], [9.519, 9.521, 22.357], [6.855, 0.764, 23.457], [6.901, 9.313, 19.097], [5.713, 6.018, 23.876], [4.273, 6.021, 22.348], [7.528, 0.273, 14.656], [0.135, 4.269, 22.068], [4.032, 6.06, 20.157], [9.079, 8.24, 17.908], [1.611, 4.272, 23.454], [4.269, 9.522, 22.355], [5.708, 9.518, 23.883], [2.856, 0.778, 21.873], [4.532, 4.244, 18.313], [1.925, 6.639, 16.5], [9.643, 0.05, 14.271], [8.18, 4.189, 15.378], [3.672, 3.613, 14.375], [9.84, 2.12, 14.912], [4.021, 7.333, 17.634], [10.127, 4.244, 13.709], [9.35, 2.9, 20.241], [5.25, 8.04, 13.477], [7.016, 7.061, 12.529], [9.625, 0.371, 16.896], [7.697, 9.664, 16.834], [5.666, 3.562, 15.512], [2.826, 8.022, 19.57], [1.525, 3.392, 14.619], [3.54, 5.659, 15.33], [5.162, 2.371, 17.293], [7.349, 1.413, 10.986], [6.173, 5.741, 14.115]]}, "structure_after_r2SCAN": {"cell_angstrom": [10.5, 10.5, 29.0], "elements": "O O Si O O Si O O O O Si Si O Si O O Si Si Si O Si O O O Si Si O O O O Si Si O O O O Si O O O O O Si O Si Si O Si O O O O Si O O O O O O O O Si O Si Si Si O O Si O O O O O Hf O O O O O O Hf Hf Hf Hf O Hf Hf O O O O O O O Hf O Hf O O O O O O Hf O Hf Hf O O Hf O Hf O O O O O Hf Hf Hf O O Hf O O O Hf O O O Hf Hf O O Hf O O O O Hf Hf O O O Eu Eu O Eu O O Eu O O Eu O Eu O Eu O O Eu O O", "tags": "10011100110111100111001010010100011010000001010000110001011001111111010121122121211112211111222221211221122211222122111111112222111221221211222211111111111111111111", "positions_angstrom": [[1.758, 4.355, 9.34], [4.109, 6.675, 7.244], [1.584, 4.051, 7.767], [0.097, 0.155, 11.625], [8.801, 6.502, 13.284], [1.785, 3.884, 10.903], [2.352, 7.379, 5.49], [8.678, 5.124, 7.384], [4.886, 2.214, 12.634], [8.836, 3.186, 12.091], [1.629, 8.667, 6.211], [9.687, 7.54, 14.14], [2.277, 9.511, 12.684], [1.7, 9.304, 9.218], [6.921, 9.756, 12.131], [1.655, 8.47, 7.837], [7.398, 9.168, 8.3], [2.572, 9.861, 14.291], [0.436, 1.156, 10.346], [8.464, 4.186, 17.964], [3.836, 0.393, 6.068], [2.869, 3.189, 7.299], [1.26, 0.226, 14.789], [0.127, 3.354, 7.602], [6.605, 5.002, 15.209], [7.943, 5.652, 6.02], [7.91, 9.407, 5.2], [0.881, 0.214, 9.102], [6.96, 10.434, 7.38], [1.1, 8.484, 10.49], [5.672, 6.67, 7.663], [6.789, 10.482, 5.759], [5.194, 10.15, 5.518], [3.181, 9.76, 9.653], [2.856, 8.458, 15.062], [5.534, 3.272, 6.425], [0.906, 9.2, 11.934], [0.074, 8.82, 5.723], [6.182, 8.06, 8.359], [6.534, 6.389, 6.332], [7.602, 4.289, 5.147], [2.514, 9.981, 5.816], [3.943, 3.288, 6.069], [5.594, 10.307, 9.791], [9.007, 8.393, 5.926], [6.931, 10.441, 10.686], [3.984, 0.674, 7.674], [2.973, 6.073, 6.238], [8.116, 2.613, 7.05], [3.692, 1.853, 5.315], [1.467, 2.254, 10.857], [3.345, 3.927, 11.462], [9.042, 3.619, 7.898], [3.614, 4.779, 5.415], [7.008, 1.477, 5.114], [7.301, 6.038, 10.717], [8.846, 6.849, 5.373], [0.832, 4.708, 11.834], [9.614, 1.911, 9.798], [8.65, 8.45, 7.524], [5.913, 5.393, 8.631], [4.209, 0.446, 9.267], [8.131, 3.78, 9.434], [8.45, 2.607, 10.708], [4.593, 2.852, 11.221], [6.732, 4.846, 9.894], [10.382, 8.52, 12.952], [5.843, 3.759, 10.644], [7.038, 2.917, 5.884], [7.967, 9.584, 9.75], [1.665, 5.462, 6.989], [4.106, 1.874, 9.997], [0.449, 6.258, 23.702], [6.482, 2.589, 19.529], [10.465, 4.271, 18.865], [8.089, 7.999, 21.693], [5.369, 1.004, 21.888], [6.192, 6.112, 16.404], [8.134, 2.747, 23.648], [0.125, 3.31, 17.096], [0.444, 2.758, 23.707], [5.702, 10.196, 13.912], [5.266, 6.264, 18.224], [4.734, 7.397, 15.11], [1.267, 2.037, 15.924], [0.442, 9.761, 23.709], [6.841, 4.498, 23.275], [8.347, 7.916, 19.513], [5.778, 9.12, 15.617], [8.846, 8.701, 14.884], [0.222, 6.59, 14.913], [3.876, 0.304, 14.313], [8.089, 4.496, 21.69], [8.134, 9.744, 23.654], [5.368, 4.504, 21.885], [1.591, 8.009, 23.28], [0.119, 1.006, 21.891], [2.604, 1.19, 19.441], [2.839, 8.015, 21.693], [4.264, 9.879, 20.159], [3.959, 2.709, 20.118], [8.089, 0.996, 21.695], [5.368, 8.007, 21.887], [1.533, 0.968, 17.724], [8.69, 2.676, 16.51], [0.117, 8.008, 21.893], [4.253, 2.754, 22.174], [6.84, 7.999, 23.278], [7.102, 1.624, 17.094], [6.884, 6.232, 19.367], [1.589, 1.008, 23.283], [8.138, 6.243, 23.648], [9.504, 2.753, 22.177], [3.187, 2.5, 16.02], [5.692, 2.752, 23.702], [2.885, 9.76, 23.653], [4.39, 0.887, 18.319], [1.613, 5.522, 18.547], [3.027, 4.45, 19.614], [0.127, 9.905, 18.271], [7.582, 4.182, 19.736], [1.526, 3.058, 19.477], [9.501, 9.51, 20.015], [5.847, 0.604, 19.658], [2.84, 4.507, 21.689], [2.89, 6.259, 23.643], [2.887, 2.762, 23.651], [9.506, 6.253, 22.176], [1.273, 8.418, 17.726], [1.543, 10.05, 19.784], [9.45, 6.114, 19.945], [9.502, 9.756, 22.18], [6.838, 0.999, 23.28], [6.857, 9.527, 19.005], [5.696, 6.252, 23.699], [4.257, 6.255, 22.171], [7.361, 0.538, 14.571], [0.118, 4.503, 21.891], [4.041, 6.268, 19.993], [9.044, 8.439, 17.771], [1.594, 4.506, 23.278], [4.252, 9.756, 22.178], [5.691, 9.752, 23.706], [2.84, 1.013, 21.696], [4.431, 4.517, 18.12], [1.84, 6.717, 16.403], [9.449, 0.267, 14.009], [8.096, 4.356, 15.264], [3.601, 3.752, 14.151], [9.768, 2.285, 14.813], [4.016, 7.529, 17.404], [10.041, 4.38, 13.648], [9.333, 3.128, 20.081], [5.124, 8.305, 13.332], [6.969, 7.303, 12.42], [9.563, 0.622, 16.819], [7.592, 9.865, 16.727], [5.598, 3.748, 15.292], [2.809, 8.254, 19.379], [1.448, 3.539, 14.485], [3.484, 5.829, 15.115], [5.087, 2.61, 17.156], [7.285, 1.503, 10.739], [6.106, 5.964, 13.973]]}, "run_times": ["melt and quench of 2 cells with the learned potential PET-MAD, 64 runs (164 atoms): 2,331 to 5,099 s each on 4 vCPUs (AMD EPYC, Intel Xeon).", "r²SCAN relaxation in VASP, 128 runs (164 atoms): 930 to 4,250 s each on 16 vCPUs (AMD EPYC, Intel Xeon).", "HSE06 single point in VASP, 4 runs (164 atoms): 1,273 to 1,551 s each on 16 vCPUs (AMD EPYC)."]}